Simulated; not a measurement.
{"step": "C2H5* → C2H4* + H*", "face": "D0₂₃-ZrAl₃(110)", "about": "Part of a network of reactions for the thermal atomic layer deposition of ZrAl3 on itself. The slab was cut from the crystal at rev-vdW-DF2's lattice (a = 4.007, c = 17.296 Å), and is 8.6 Å thick, with its lowest 57% of atoms held and Al outermost. In rev-vdW-DF2 it had the lowest surface energy of 26 endings of 5 low-index faces that aren't polar, each in its smallest cell, at chemical potentials midway between those of the film's equilibria with its two neighbouring solids. In rev-vdW-DF2's tests of this slab with Cl, CO and an adatom, a finer k-mesh than the energies' moved an energy of adsorption by up to 0.03 eV (1.9%), a wider cell (where the site was the same) by 0.01 eV (0.7%), and more held layers by 0.05 eV (3.6%), where the percentages are of those energies' mean size. The film is taken to be this form of the crystal, though it may grow in another, or be amorphous.", "method": "Plane-wave PAW DFT in our DFT code. rev-vdW-DF2 made the structures and vibrations, from starts that learned potentials proposed, and r²SCAN+rVV10, optB88-vdW and RPBE are single points on those structures. optB88-vdW is close kin to rev-vdW-DF2, so their agreement shows little, and RPBE has no dispersion, so it binds large fragments too weakly. A star marks what is adsorbed. Each fragment is alone in its cell on a clean face, where a film that grows is crowded and rough. Energies are electronic, with no zero-point energy unless they say so. The slab is Al66Zr18, with its lowest 48 atoms held, in a cell of 1.47 nm² by 25 Å, with a dipole correction. Its k-mesh is 2×2 shifted for structures and 3×3 shifted for energies, which are extrapolated from a Gaussian smearing of 0.2 eV. Each energy had a search for lower electronic states. rev-vdW-DF2's also tested for a magnet, and the other methods have spin only where it found one. Wavenumbers are with the slab held still, so by the reduced mass the stretch of a bond to one of its atoms is too low, by up to about half where that atom is much the lighter. Reactants and products are each at their lowest found, and apart, from runs that aren't among those timed here. Atoms count as bonded within 1.22 times the sum of their covalent radii plus 0.1 Å, and hollows of different stacking aren't told apart.", "search": "The learned potential PET-MAD began 18 scans and 40 guesses with the bonds half made, and refined the lowest, which it also tried at 24 other places. Another learned potential climbed from 32 copies of the lowest tops. DFT tried 4 of the lowest paths, and a lower one may exist. Moves between sites and conformers are taken to be faster than the step. One calculator jumped between all these structures, which is the likely cause of any warning on its trajectory's energy.", "known_errors": ["Against 15 barriers of small molecules on Ru, Rh, Ir and NiAl, derived from measurements (three are those of functionals that match molecular beams, one of them RPBE), the mean absolute error was 0.41 eV (46% of the mean size) in rev-vdW-DF2, 0.50 (55%) in r²SCAN+rVV10, 0.35 (39%) in optB88-vdW and 0.16 (18%) in RPBE. On average rev-vdW-DF2 put the 7 from the gas 0.56 eV (77%) too low, the 5 splittings on the surface 0.29 eV (31%) too low and the 3 recombinations 0.28 eV (22%) too high. In rev-vdW-DF2, 29 differences between them of over 0.2 eV (0.87 on average) were 58% off, and 86% had the right sign. So rev-vdW-DF2 missed our pass mark (0.2 eV and 25%, with differences under 50% off and 85% right in sign). RPBE met it. Trends between faces are barely tested. No measured case had a halogen, a precursor or a large ligand, or was on Mo or a silicide.", "A random 162 steps were searched again on PET-MAD alone, about three times as hard and from another seed. In rev-vdW-DF2 its top was over 0.1 eV lower (about 14% of a typical barrier) in 24, and that much higher in 11. Only 10 of the lower ones were converged saddles that lead to the products, and those were at most 0.5 eV lower.", "As a test of the program alone, VASP made r²SCAN+rVV10 single points on the same structures for 1099 steps of smaller fragments without spin. Its barriers differed from our DFT code's by a mean 0.004 eV (0.6% of their mean size), and by at most 0.03."], "outcome": "The top is a saddle that was converged on DFT's forces, with a negative curvature along its mode. DFT relaxations from its two sides gave the structures before and after it. Those could stop at 0.05 eV/Å, so either may be a shelf and no true minimum.", "top_above_the_reactants_eV": {"rev-vdW-DF2": 1.21, "r²SCAN+rVV10": 1.26, "optB88-vdW": 1.28, "RPBE": 1.35, "range": "0.14 eV, 11% of their mean size (0.07 eV without RPBE)"}, "reaction_energy_eV": {"rev-vdW-DF2": 0.09, "r²SCAN+rVV10": 0.12, "optB88-vdW": 0.08, "RPBE": 0.23, "range": "0.15 eV, 115% of their mean size (0.04 eV without RPBE)", "signs": "agree"}, "rates": {"about": "By transition-state theory, at kT/h over the highest in free energy of the top and the two sides, with no tunnelling, diffusion or count of equivalent paths. Where two fragments meet, a constant is per site, and is to be multiplied by both coverages. The adsorbate's atoms vibrate harmonically on a rigid slab, with imaginary modes and those under 50 cm⁻¹ raised to that, which understates the entropy of what is loosely bound.", "°C": [200, 300, 400], "forward": {"rev-vdW-DF2_zero_point_change_to_the_top_eV": -0.17, "rev-vdW-DF2_prefactor_over_the_top_at_300_°C_per_s": "2.2e+12", "log10_rate_constant_per_s": {"rev-vdW-DF2": [1.1, 3.1, 4.6], "r²SCAN+rVV10": [0.6, 2.7, 4.2], "optB88-vdW": [0.4, 2.6, 4.1], "RPBE": [-0.3, 1.9, 3.5], "range": [1.4, 1.2, 1.1], "range_without_RPBE": [0.7, 0.5, 0.5]}}, "backward": {"rev-vdW-DF2_zero_point_change_to_the_top_eV": -0.02, "rev-vdW-DF2_prefactor_over_the_top_at_300_°C_per_s": "3.8e+13", "log10_rate_constant_per_s": {"rev-vdW-DF2": [1.8, 3.9, 5.4], "r²SCAN+rVV10": [1.5, 3.7, 5.2], "optB88-vdW": [0.9, 3.2, 4.8], "RPBE": [1.8, 3.9, 5.4], "range": [0.9, 0.7, 0.6], "range_without_RPBE": [0.9, 0.7, 0.6]}}}, "in_rev-vdW-DF2": {"apart": {"C2H5*": "C to 1 Al", "C2H4*": "C to 1 Al (×2)", "H*": "H to 2 Al"}, "along_the_path": {"before": {"eV_against_the_top_on_the_structures_mesh": -1.17, "parting_C4–H5_Å": 1.1, "bonded": "C to 1 Al"}, "top": {"eV_against_the_top_on_the_structures_mesh": 0.0, "parting_C4–H5_Å": 1.65, "bonded": "C to 1 Al (×2); H to 1 Al and 1 Zr"}, "after": {"eV_against_the_top_on_the_structures_mesh": -0.42, "parting_C4–H5_Å": 2.77, "bonded": "C to 1 Al (×2); H to 1 Al and 1 Zr"}}, "at_the_top": {"bonds_to_the_slab_Å": {"C1–Al(s)": [2.17], "C4–Al(s)": [2.49], "H5–Al(s)": [1.91], "H5–Zr(s)": [2.15]}, "own_bonds_Å": {"C1–H2": 1.09, "C1–H3": 1.09, "C1–C4": 1.41, "C4–H6": 1.09, "C4–H7": 1.09}, "bader_charge_e": -0.8, "bader_charges_e": {"C1": -0.42, "H2": 0.03, "H3": 0.04, "C4": -0.08, "H5": -0.48, "H6": 0.05, "H7": 0.05}, "work_function_eV": {"clean": 4.21, "with_it": 3.92}, "d_band_centre_of_the_bonded_atoms_when_clean_eV": 1.24, "largest_move_of_a_slab_atom_Å": 0.18, "wavenumbers_cm-1": "735i 80 87 120 298 333 396 684 797 825 926 1081 1126 1192 1259 1398 1461 3019 3040 3104 3129", "structure_Å": "C1 0.00 0.00 2.32; H2 0.79 0.71 2.56; H3 0.16 -1.02 2.67; C4 -1.32 0.48 2.18; H5 -1.79 0.36 0.61; H6 -2.17 -0.15 2.44; H7 -1.51 1.56 2.21; Al(s) 0.02 -0.07 0.15; Zr(s) -2.48 0.42 -1.43"}}, "run_times": ["a search for a fragment's poses with the learned potential PET-MAD (91 atoms): 189 s on 16 vCPUs (AMD EPYC).", "a search for a step's saddles with the learned potential PET-MAD (91 atoms): 1,597 s on 16 vCPUs (Intel Xeon).", "rev-vdW-DF2 search for a saddle and its ends in our DFT code, with the learned potential PET-MAD choosing the steps, 2 runs (91 atoms): 373 to 574 s each on 16 vCPUs (AMD EPYC).", "rev-vdW-DF2 relaxation of a slab in our DFT code (84 atoms): 34 s on 16 vCPUs (Intel Xeon).", "rev-vdW-DF2 single point on a slab in our DFT code, with a search for lower electronic states, 3 runs (84 to 91 atoms): 63 to 588 s each on 16 vCPUs (AMD EPYC, Intel Xeon).", "r²SCAN+rVV10 single point on a slab in our DFT code, with a search for lower electronic states, 2 runs (84 to 91 atoms): 99 to 149 s each on 16 vCPUs (AMD EPYC).", "optB88-vdW single point on a slab in our DFT code, with a search for lower electronic states, 2 runs (84 to 91 atoms): 50 to 56 s each on 16 vCPUs (AMD EPYC, Intel Xeon).", "RPBE single point on a slab in our DFT code, with a search for lower electronic states, 2 runs (84 to 91 atoms): 31 to 49 s each on 16 vCPUs (AMD EPYC).", "searches for saddles and their ends with a learned potential, and not DFT (91 atoms): 9 s on one shared H100.", "rev-vdW-DF2 force constants of an adsorbate by finite differences in our DFT code, 2 runs (91 atoms): 273 to 287 s each on 16 vCPUs (AMD EPYC, Intel Xeon)."]}